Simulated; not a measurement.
{"formula": "Gd7Pt3", "space_group": "P6_3mc", "property": "orbital make-up of the electronic states", "method": {"name": "r²SCAN, with Löwdin's projections of the states", "program": "our DFT code", "known_error": "In our tests on 61 crystals, our DFT code and VASP agreed within 0.05 eV on a centre and 1 point on a share nine times in ten, but another choice of orbitals often changes a share by 10 to 60% of itself, and typically moves a centre by 0.1 eV, or by 0.3 for an early metal's d and 0.7 for a metal's p."}, "notes": ["Our DFT code projects the states on free atoms' orbitals, made orthogonal by Löwdin's method, and our own script averages over energy, so counts and shares are approximate.", "A shell's centre is the mean energy of the middle 80% of its filled states, over all its element's atoms, and its marks are the means around their 10% and 90% points. Its count includes its share of the bonds, so a formally empty shell has one too.", "r²SCAN puts Gd's filled 4f states about 3 eV too high, and its empty ones too low.", "Energies are from the Fermi level, and states are counted down to −12 eV, or −17 for Gd 5d. A shell may have gaps between its marks, so its centre is a mean and needn't be a level. Weight in a distant band can pull a mark far out, and the centre too.", "Densities of states are of both spins, and are converged to about 5%, except beside narrow peaks and in dips. Those at the Fermi level are averaged over about 0.1 eV, so beside a steep edge they take in its tail.", "The rest of the states lies in shells that aren't named, such as most elements' outer s, or in no orbital, as between the atoms. Most metals' empty p shells aren't projected on, so their neighbours' counts and shares take in part of that weight.", "The d shell of Gd is wide enough to take in part of the neighbours' states, so its weight in the filled states and at the Fermi level can be too high.", "These states are calculated without spin–orbit coupling, which would split Gd 4f and Pt 5d.", "The remaining notes are on the crystal's structure and ground state.", "r²SCAN can choose the wrong magnetic order in a metal."], "values": {"filled_shells": {"Gd 5d": {"electrons_per_atom": 2.1, "centre_eV": -1.94, "lower_mark_eV": -4.2, "upper_mark_eV": -0.3}, "Gd 4f": {"electrons_per_atom": 7.0, "centre_eV": -5.63, "lower_mark_eV": -5.7, "upper_mark_eV": -5.5}, "Pt 5d": {"electrons_per_atom": 8.9, "centre_eV": -3.72, "lower_mark_eV": -4.2, "upper_mark_eV": -3.2}}, "states_at_the_fermi_level_per_eV_per_atom": 0.61, "mean_states_per_eV_per_atom_in_ranges_from_the_fermi_level": {"−1.5 to 0 eV": 0.71, "−0.3 to 0 eV": 0.64, "0 to 0.3 eV": 0.85, "0 to 1.5 eV": 1.97}, "shares_at_the_fermi_level_percent": {"Gd 5d": 71, "Pt 5d": 4, "Gd 4f": 3, "the rest": 21}, "states_at_the_fermi_level_per_eV_per_atom_of_its_element": {"Gd 5d": 0.62, "Gd 4f": 0.029, "Pt 5d": 0.082}}, "structure": {"cell": {"a": 10.016, "c": 6.341}, "sites": [["Gd", "2b", "1/3", "2/3", 0], ["Gd", "6c", 0.1295, 0.8705, 0.1988], ["Gd", "6c", 0.461, 0.539, 0.5146], ["Pt", "6c", 0.1882, 0.8118, 0.7684]], "relaxed_in": "r²SCAN", "starting_structure": "a calculated one from the Open Quantum Materials Database"}, "ground_state": {"method": "r²SCAN", "program": "our DFT code", "energy_above_hull_meV_per_atom": 0, "magnetic_order": "ferromagnetic"}, "notes_on_the_results": {"notes": ["Within 1.5 eV of the Fermi level the density of states, per eV and atom and averaged over about 0.1 eV, is highest (9.37) at the upper end of that range. Within 1.5 eV of the Fermi level it is lowest (0.43) at −1.30 eV."]}, "run_times": {"this_property": ["Our DFT code, r²SCAN single point with density of states (20 atoms, 96 k-points, 704-point k-mesh for the density of states, spin-polarised): 6.2 min on 16 vCPUs (AMD EPYC)."]}}